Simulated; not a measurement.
{"property": "binding energies and charge levels of a defect pair", "host": "silicon", "formula": "Si", "space_group": "Fd-3m", "defect": "B on a site of Si next to In on a site of Si", "symbol": "B_Si–In_Si", "method": "The defects' values and the gaps are calculated by DFT, and not measured. The main ones are the hybrid HSE06's, with r²SCAN's beside them where those were obtained. The program is the DFT code, a plane-wave PAW code, at 420 eV, with one mean-value k-point in each supercell. In every functional the cell is held at r²SCAN's lattice, and the host's sites and the distances between them are r²SCAN's. At each charge r²SCAN relaxed many starts in the small cell (sites, bonds made or broken, spins and random moves), and the best of those in the main cell. HSE06 then relaxed the best few at the charges that might be stable, with further starts where a carrier might settle on one atom. In the main cell the lowest states' energies add r²SCAN's change from that k-point to a 2×2×2 mesh. Charged cells have Kumagai and Oba's correction (Phys. Rev. B 89, 195205), by our own code, with the static permittivity. Band edges are the perfect crystal's in the same functional, a hybrid's from a coarse mesh plus r²SCAN's change to a fine one, and they aren't shifted to the measured gap. As a check of the size, r²SCAN's lowest structures were relaxed again in the large cell. There is no spin–orbit coupling, dispersion term or vibrational energy. Each run's spin is collinear and fixed. Open shells with no net spin were tried only on dangling bonds in a covalent crystal, or where some moments had turned over by themselves. Holes on separate anions were mostly tried only with parallel spins, so their net spin is undecided.", "known_error": "Against 60 measured levels of pairs, most of them in Si and none a deep one in an oxide, this method's HSE06 missed by 0.09 eV on average and by at most 0.42, so close levels or spins may be in the wrong order, and 14 of the 60 came out metastable or at or beyond a band's edge. Against 18 measured binding energies HSE06 missed by 0.21 eV on average and by at most 0.74, nearly always binding too strongly. Other functionals' values weren't checked against measurements. Levels in wide-gap oxides and nitrides are probably less sure, since they move with the share of exact exchange. The large cell moved about 95% of r²SCAN's levels and bindings by 0.09 eV or less, though it tends to move a layered host's further. Searching 61 defects again, with three times the random moves, found a lower state in HSE06 for 5 of them, by 0.2 to 0.5 eV, and at 7 of 183 stable charges.", "definitions": "The two parts are nearest neighbours of their kinds of site, and an interstitial lies beside its partner or on an atom beside it. A binding energy is the separate parts' energy less the pair's, so it's positive where they attract. At a fixed charge the parts share it in the cheapest way that their counted states allow, which may leave a hole (h⁺) or an electron (e⁻) to the crystal. At a given Fermi level each has its own stable charge, and electrons come and go at that level. A neutral defect is the lowest of its neutral state and its charged ones with their carriers given to the crystal, at the band's edge or self-trapped. Each charge has the lowest sites, shape and spin that were found for it, so a level may join states on unlike sites. Levels are thermodynamic. Stable charges, structures and unlabelled values are HSE06's. A level at or just beyond an edge is of a localised state, and may lie inside the real gap, above all where HSE06's is too narrow. Another functional's values are for the same charges, from its own valence band, and may lie outside its own gap. They're left out where no such state was obtained in it, or its lowest isn't counted. A state isn't counted if a carrier has over 30% of its weight spread on the far half of the atoms, so shallow, hydrogen-like levels are missing, and such a donor or acceptor shows as charged across the gap. Nor is one in which the host breaks down at an extreme charge, by joining its anions with more holes than the parts bring or by further atoms leaving their sites, though most that have a milder charge's shape do count, as do most pairs with v_O at +2. Such states weren't searched in full. A state's energy is its cell's less the perfect cell's, with its electrons exchanged at the valence band's top and no reservoir for its atoms. Its nearest atoms are in Å from its middle. An atom's moment is the spin in its share of the cell, which can be a neighbour's dangling bond's. A small v is a vacancy.", "notes_with_values_in_HSE06_unless_they_name_another_method": ["Some of these results are doubtful; see the notes after them."], "band_gap_eV": {"HSE06": 1.14, "r2SCAN": 0.77}, "binding_energies": {"at_fixed_charge": [{"reaction": "B_Si(-1) + In_Si(0) + h⁺ → B_Si–In_Si(0)", "binding_eV": {"HSE06": 0.47}}, {"reaction": "B_Si(-1) + In_Si(0) → B_Si–In_Si(-1)", "binding_eV": {"HSE06": 0.25}}, {"reaction": "B_Si(-1) + In_Si(-1) → B_Si–In_Si(-2)", "binding_eV": {"HSE06": -0.22, "r2SCAN": -0.2, "r2SCAN_in_the_large_cell": -0.21}}], "by_fermi_level_in_HSE06": [{"fermi_level": "the valence band's top", "reaction": "B_Si(-1) + In_Si(0) → B_Si–In_Si(0) + e⁻", "binding_eV": {"HSE06": 0.47}}, {"fermi_level": "mid-gap", "reaction": "B_Si(-1) + In_Si(-1) → B_Si–In_Si(-1) + e⁻", "binding_eV": {"HSE06": -0.19}}, {"fermi_level": "the conduction band's bottom", "reaction": "B_Si(-1) + In_Si(-1) → B_Si–In_Si(-2)", "binding_eV": {"HSE06": -0.22}}], "between_neutral_defects_in_HSE06": {"binding_eV": {"HSE06": 0.47}, "with_their_carriers_in_the_crystal": ["B_Si(-1)"]}, "further_apart_in_r2SCAN": {"charge": -2, "about": "Some pairings beyond nearest neighbours, on the nearest pair's kinds of site, each relaxed once at its spin, with no search. A negative energy means that it's bound more strongly.", "pairings": [{"sites_apart_Å": 3.85, "energy_above_the_nearest_pair_eV": {"r2SCAN": 0.04}}, {"sites_apart_Å": 4.52, "energy_above_the_nearest_pair_eV": {"r2SCAN": 0.07}}, {"sites_apart_Å": 5.45, "energy_above_the_nearest_pair_eV": {"r2SCAN": 0.01}}]}}, "stable_charges_in_HSE06": [0, -1, -2], "charge_transition_levels": [{"transition": "(0/-1)", "above_valence_band_eV": {"HSE06": 0.22, "r2SCAN": 0.1, "r2SCAN_in_the_large_cell": 0.14}, "below_conduction_band_in_HSE06_eV": 0.92}, {"transition": "(-1/-2)", "above_valence_band_eV": {"HSE06": 0.6, "r2SCAN": 0.45, "r2SCAN_in_the_large_cell": 0.47}, "below_conduction_band_in_HSE06_eV": 0.54}], "parts_alone": {"B_Si": {"stable_charges_in_HSE06": [-1], "charge_transition_levels": []}, "In_Si": {"stable_charges_in_HSE06": [0, -1], "charge_transition_levels": [{"transition": "(0/-1)", "above_valence_band_eV": {"HSE06": 0.14}, "below_conduction_band_in_HSE06_eV": 1.01}]}}, "states": [{"method": "HSE06, with r²SCAN's change to the finer mesh in its energy", "charge": 0, "stable_for_fermi_levels_eV": [0.0, 0.22], "net_spin_μB": 0, "structure": "One B lies 0.44 Å from a 4-fold site of Si, with 3 Si at 2.03 to 2.04 Å and 1 In at 2.68 Å. One In lies on a 4-fold site of Si, with 3 Si at 2.54 Å and 1 B at 2.68 Å. Those two atoms are 2.68 Å apart.", "energy_eV": {"HSE06": -4482.476}, "of_which_Kumagai_Oba_correction_eV": 0, "nearest_atoms": ["B -0.78 0.77 0.78", "In 0.78 -0.77 -0.78", "Si -1.76 -0.71 1.76", "Si 0.73 1.74 1.75", "Si -1.75 1.74 -0.73", "Si 2.26 0.65 -2.26", "Si -0.67 -2.25 -2.25", "Si 2.25 -2.25 0.67"], "next_state_found": {"method": "HSE06, with r²SCAN's change to the finer mesh in its energy", "higher_by_eV": {"HSE06": 0.09}, "net_spin_μB": 2, "structure": "One B lies 0.33 Å from a 4-fold site of Si, with 3 Si at 2.03 to 2.05 Å and 1 In at 2.39 Å. One In lies 0.30 Å from a 4-fold site of Si, with 1 B at 2.39 Å and 3 Si at 2.55 to 2.63 Å. Those two atoms are 2.39 Å apart. Its largest moments, in μB, are 0.28 on B, 0.21 on In, 0.18 on Si and 0.17 on Si."}}, {"method": "HSE06, with r²SCAN's change to the finer mesh in its energy", "charge": -1, "stable_for_fermi_levels_eV": [0.22, 0.6], "net_spin_μB": 1, "structure": "One B lies 0.34 Å from a 4-fold site of Si, with 3 Si at 2.04 Å and 1 In at 2.45 Å. One In lies on a 4-fold site of Si, with 1 B at 2.45 Å and 3 Si at 2.55 to 2.56 Å. Those two atoms are 2.45 Å apart. Its largest moments, in μB, are 0.31 on B and 0.12 on In.", "energy_eV": {"HSE06": -4482.252}, "of_which_Kumagai_Oba_correction_eV": 0.099, "nearest_atoms": ["B -0.71 0.70 0.71", "In 0.71 -0.70 -0.71", "Si -1.75 -0.70 1.75", "Si 0.70 1.74 1.75", "Si -1.75 1.74 -0.70", "Si 2.26 0.61 -2.26", "Si 2.25 -2.25 0.62", "Si -0.62 -2.25 -2.25"], "next_state_found": {"method": "HSE06, with r²SCAN's change to the finer mesh in its energy", "higher_by_eV": {"HSE06": 0.14}, "net_spin_μB": 1, "structure": "One In lies 0.36 Å from a 4-fold site of Si, with 1 B at 2.27 Å and 3 Si at 2.56 to 2.69 Å. One B lies on a 4-fold site of Si, with 3 Si at 2.03 to 2.05 Å and 1 In at 2.27 Å. Those two atoms are 2.27 Å apart. Its largest moments, in μB, are 0.27 on Si and 0.11 on In."}}, {"method": "HSE06, with r²SCAN's change to the finer mesh in its energy", "charge": -2, "stable_for_fermi_levels_eV": [0.6, 1.14], "net_spin_μB": 0, "structure": "One B lies on a 4-fold site of Si, with 3 Si at 2.03 Å and 1 In at 2.29 Å. One In lies 0.33 Å from a 4-fold site of Si, with 1 B at 2.29 Å and 3 Si at 2.56 Å. Those two atoms are 2.29 Å apart.", "energy_eV": {"HSE06": -4481.648}, "of_which_Kumagai_Oba_correction_eV": 0.391, "nearest_atoms": ["B 0.66 0.66 -0.66", "In -0.66 -0.66 0.66", "Si -0.66 1.75 -1.75", "Si 1.75 1.75 0.66", "Si 1.75 -0.66 -1.75", "Si 0.57 -2.25 2.25", "Si -2.25 -2.25 -0.57", "Si -2.25 0.57 2.25"]}], "search": {"charges_tried": [-4, -3, -2, -1, 0, 1, 2], "r2SCAN_relaxations_in_the_small_cell": 234, "r2SCAN_relaxations_in_the_main_cell": 16, "HSE06_relaxations": 10}, "host_crystal": {"lattice": "relaxed in r²SCAN", "primitive_cell_Å": ["0.0000 2.7221 -2.7221", "-2.7221 -2.7221 0.0000", "0.0000 2.7221 2.7221"], "atoms_Å": ["Si -2.0415 0.6805 -2.0416", "Si -0.6805 2.0416 2.0416"], "static_permittivity_in_r2SCAN_xx_yy_zz": [11.7, 11.7, 11.7], "supercells": {"small": {"atoms": 64, "nearest_image_Å": 10.9}, "main": {"atoms": 216, "nearest_image_Å": 16.3, "matrix": [[-3, -6, -3], [-3, 0, 3], [-3, 0, -3]], "k_point": [0.23, -0.23, -0.25]}, "large": {"atoms": 512, "nearest_image_Å": 21.8}}}, "notes_on_the_results": {"notes_with_values_in_HSE06_unless_they_name_another_method": ["B_Si–In_Si(0) has another spin within 0.1 eV, so its spin is undecided."]}, "run_times": ["search of many r²SCAN relaxations, four at a time, in the small cell, 11 runs (64 atoms): 269 to 871 s each on 16 vCPUs (AMD EPYC).", "r²SCAN relaxation, in the main cell, 20 runs: 70 to 339 s each on 8 vCPUs (AMD EPYC, Intel Xeon).", "HSE06 band edges, in the primitive cell (2 atoms): 7 s on 32 vCPUs (AMD EPYC).", "r²SCAN band edges, in the primitive cell, 2 runs (2 atoms): 6 to 14 s each on 32 vCPUs (AMD EPYC).", "HSE06 relaxation, in the main cell, 11 runs: 7 to 21 s each on one H100.", "r²SCAN single point, in the main cell on 2×2×2 k-points, 18 runs: 87 to 347 s each on 16 vCPUs (AMD EPYC).", "r²SCAN single point, in the main cell, 7 runs: 58 to 137 s each on 8 vCPUs (AMD EPYC).", "r²SCAN relaxation, in the large cell: 113 s on 32 vCPUs (AMD EPYC).", "r²SCAN relaxation, in the large cell, 4 runs: 9 to 16 s each on one H100."]}